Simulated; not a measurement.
{"formula": "BaSnTe2", "space_group": "P2_1/c", "property": "spin–orbit splittings at the band edges", "method": {"name": "r²SCAN with spin–orbit coupling", "program": "dft", "known_error": "In our tests on 11 semiconductors with no atom heavier than tellurium, r²SCAN's split-off energies were typically 5% under the measured ones (in Carrier and Wei, arXiv:cond-mat/0403409), while its gaps are usually too narrow, and its spin splittings have had only one test against measurement (Sakano et al., arXiv:1205.3005)."}, "notes": ["The bands, and so the gap, were made self-consistent with spin–orbit coupling, with no atom moved.", "The crystal has an inversion, which with time reversal keeps every level twofold, so no band's spins are split.", "Coordinates of k are in the reciprocal axes of the conventional cell.", "The remaining notes are on the crystal's structure and ground state.", "The gap in r²SCAN+rVV10 is typically 20 to 30% too narrow, by our tests."], "caution": "The crystal's structure or ground state is in some doubt; see the notes after the results.", "values": {"r²SCAN_gap_without_the_coupling_eV": 1.63, "r²SCAN_gap_with_the_coupling_eV": 1.56, "valence_top_at": "near k = (0.19, 0.5, −0.38)", "conduction_bottom_at": "near k = (0.5, 0, −0.45)", "valence_spin_splitting_meV": 0, "valence_spin_splitting_coefficient_α_eV_Å": 0, "conduction_spin_splitting_meV": 0, "conduction_spin_splitting_coefficient_α_eV_Å": 0}, "structure": {"cell": {"a": 6.802, "b": 12.942, "c": 6.847, "beta": 98.03}, "sites": [["Ba", "4e", 0.1082, 0.1045, 0.2879], ["Sn", "4e", 0.4226, 0.635, 0.6654], ["Te", "4e", 0.1495, 0.1306, 0.7961], ["Te", "4e", 0.3848, 0.6432, 0.0988]], "relaxed_in": "r²SCAN+rVV10", "starting_structure": "a guess, made by putting other elements into a known structure and scaling its cell"}, "ground_state": {"method": "r²SCAN+rVV10", "program": "dft", "energy_above_hull_meV_per_atom": 24, "magnetic_order": "none"}, "notes_on_the_results": {"notes": ["Without the coupling, neither edge is a threefold level that lies clear of the other bands, so no split-off energy is given.", "The remaining notes are on the crystal's structure and ground state.", "The crystal's relaxation moved far from the starting structure."]}, "run_times": {"this_property": ["r²SCAN single point (16 atoms, 16 k-points): 23 s on 4 vCPUs (Intel Xeon).", "r²SCAN single point (16 atoms, 72 k-points): 20 s on 16 vCPUs (Intel Xeon).", "r²SCAN single point with band energies, 4 runs (16 atoms, 16 k-points): from 20 s (bands at 44 k-points) to 30 s (bands at 85 k-points) on 16 vCPUs (Intel Xeon), summing to 1.7 min.", "r²SCAN single point with band energies, 2 runs (16 atoms, 16 k-points, bands at 15 k-points): 40 to 51 s each on 4 vCPUs (Intel Xeon).", "r²SCAN+SOC single point with band energies (16 atoms, 16 k-points, with a search for the band edges over many further k-points): 29 s on 16 vCPUs (Intel Xeon).", "Together these used 48 vCPU-minutes."]}}